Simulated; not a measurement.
{"formula": "Rb2CeCu3F12", "space_group": "Cm", "property": "effective masses", "method": {"name": "r²SCAN without spin–orbit coupling or phonons, as the bare bands' conductivity masses, averaged over each edge's carriers at 300 K", "program": "The DFT code and BoltzTraP2 26.3.1"}, "notes": ["A carrier's mass is the harmonic mean over directions.", "The distance to the next band is the least at one k-point, among the states within 0.1 eV of the edge.", "A density-of-states mass is that of one band with both spins which would hold as many carriers.", "The moments are held in their order, which a real crystal may have lost at 300 K. Another order, even of nearly the same energy, can halve or double a heavy mass.", "Values are capped at 50 mₑ. A heavier mass is only rough, and the interpolation's noise can make it far too light.", "Coordinates of k are in the reciprocal axes of the conventional cell.", "The remaining notes are on the crystal's structure and ground state.", "r²SCAN can choose the wrong magnetic order, or give one to a crystal that really has none."], "caution": "Some of these results are doubtful; see the notes after them.", "structure": {"cell": {"a": 12.478, "b": 7.15, "c": 7.718, "beta": 122.8}, "sites": [["Rb", "2a", 0, 0, 0], ["Rb", "2a", 0.2177, 0, 0.6575], ["Ce", "2a", 0.5937, 0, 0.8506], ["Cu", "2a", 0.577, 0, 0.3353], ["Cu", "4b", 0.3245, 0.2503, 0.322], ["F", "2a", 0.2771, 0, 0.328], ["F", "2a", 0.4845, 0, 0.9964], ["F", "2a", 0.6913, 0, 0.6879], ["F", "2a", 0.8215, 0, 0.2222], ["F", "4b", 0.182, 0.3071, 0.337], ["F", "4b", 0.1878, 0.2281, 0.9632], ["F", "4b", 0.4437, 0.2094, 0.6649], ["F", "4b", 0.4746, 0.2004, 0.3292]], "relaxed_in": "r²SCAN", "starting_structure": "a calculated one from the Alexandria database"}, "values": {"electron_mass_mₑ": "over 50", "electron_masses_by_direction_mₑ": {"at 6° from the normal to the ab plane": "over 50", "along b": "over 50", "at 6° from a": "over 50"}, "electron_density_of_states_mass_mₑ": 35, "effective_density_of_conduction_states_at_300_K_per_cm3": 5.3e+21, "conduction_bottom_at": "zone-boundary point k = (0, 0, 0.5)", "distance_to_the_next_conduction_band_of_its_spin_eV": 0.12, "distance_to_the_conduction_bottom_of_the_other_spin_eV": 0.01, "hole_mass_mₑ": "over 50", "hole_masses_by_direction_mₑ": {"along a": 44, "along b": 46, "normal to the ab plane": "over 50"}, "hole_density_of_states_mass_mₑ": 19, "effective_density_of_valence_states_at_300_K_per_cm3": 2.1e+21, "valence_top_at": "near k = (0.01, 0.32, 0.06)", "distance_to_the_next_valence_band_of_its_spin_eV": 0.09, "distance_to_the_valence_top_of_the_other_spin_eV": 0.06}, "ground_state": {"method": "r²SCAN", "program": "dft", "energy_above_hull_meV_per_atom": 47, "magnetic_order": "ferrimagnetic"}, "notes_on_the_results": {"notes": ["Electrons, whose edge lies at the zone-boundary point k = (0, 0, 0.5): 6600 mₑ at 6° from the normal to the ab plane, 9200 along b and 23000 at 6° from a, with a harmonic mean of 9900. Their density-of-states mass, that of one band with both spins which would hold as many carriers as all their valleys do, is 35.3 mₑ. At the edge's own wavevector, the next band of its spin lies 0.14 eV higher. Among the states within 0.1 eV of the edge, that vertical distance falls to about 0.12 eV. The other spin's edge lies about 0.01 eV higher.", "Holes, whose edge lies at a point near k = (0.01, 0.32, 0.06): 44.3 mₑ along a, 46.4 along b and 2000 normal to the ab plane, with a harmonic mean of 67. Their density-of-states mass, that of one band with both spins which would hold as many carriers as all their valleys do, is 19.4 mₑ. At the edge's own wavevector, the next band of its spin lies 0.73 eV lower. Among the states within 0.1 eV of the edge, that vertical distance falls to about 0.09 eV. The other spin's edge lies about 0.06 eV lower.", "HSE06 puts the conduction bottom at zone-boundary point k = (0.5, 0.5, −0.5), so the electrons' masses may differ from these.", "HSE06 puts the valence top at zone-boundary point k = (0.5, 0.5, −0.5), so the holes' masses may differ from these.", "The gap of these bands, 0.83 eV, is well under HSE06's, 3.18, but HSE06 can overstate the gaps of such compounds, so either may be the nearer.", "The conduction band may be cerium's 4f, which r²SCAN misplaces.", "The remaining notes are on the crystal's structure and ground state.", "The crystal's relaxation began in space group R-3m with 18 atoms in the primitive cell, and didn't keep that symmetry.", "Without a U, the gap in r²SCAN of a compound with moments on an open d shell can be several times too narrow."], "on_the_method": {"known_error": "We have no test on magnets or on bands as narrow as its electrons' and holes', whose masses depend strongly on the functional, and whose real carriers often hop as small polarons."}}, "run_times": {"this_property": ["r²SCAN single point with band energies, 5 runs (18 atoms, 168 k-points, spin-polarised): from 65 s (bands at 1 k-point) to 3.7 min (bands at 320 k-points) on 16 vCPUs (Intel Xeon), summing to 11 min.", "BoltzTraP2, band interpolation and Boltzmann transport (18 atoms, 16 bands, 112 irreducible k-points): 7 s on 4 vCPUs (Intel Xeon).", "Together these used 2.8 vCPU-hours."]}}